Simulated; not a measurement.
{"formula": "MgInAlSe4", "space_group": "I-4", "property": "lattice thermal conductivity", "of": {"temperature_K": 300}, "method": {"name": "the phonons' Boltzmann equation with three-phonon, four-phonon and isotope scattering, and wave-like tunnelling between branches, on forces from r²SCAN+rVV10", "program": "The DFT code, phono3py 4.13 and FourPhonon 1.3, with our own scripts for the force constants", "known_error": "In our test of r²SCAN near 300 K on 44 crystals that are bonded in three dimensions, it lay typically 13% above single crystals' measured values and 50% above polycrystals', and one in ten was off by a factor of 2."}, "notes": ["In and Al are ordered here on sites with like surroundings, over which a real sample may mix them at random. The conductivity is the ordered model's. Scattering by disorder is left out, so the disordered alloy's may be several times lower, above all where it mixes unlike masses.", "The conductivity is a mean over directions, for the perfect lattice as it is at 0 K, whether or not that survives to this temperature.", "The force constants were fitted to the forces in 206 randomly displaced supercells, with Born charges found by perturbation theory with r²SCAN.", "The strongest bonds set the cubic forces' share, which says little of a loosely held atom.", "The carriers' medians are weighted by the heat that each mode carries, and that of the free path needn't be the product of the other two. These medians follow whichever modes still carry the heat, so more scattering can raise them.", "Branches are counted from the lowest at each wavevector.", "The phonons' mesh has 1,694 wavevectors, and a listed mode's share of the heat is that of all its equivalent wavevectors together. The modes nearest Γ also stand for the longer waves that the mesh misses, so their shares, and those of the lowest frequencies, depend on the mesh.", "Tunnelling between branches is in the conductivity, and is left out of the shares of the heat and of the medians.", "The grains' walls are taken to scatter every phonon. The values by axis within one grain include tunnelling.", "Wavevectors q are in the reciprocal axes of the conventional cell.", "The remaining notes are on the crystal's structure and ground state.", "The gap in r²SCAN+rVV10 is typically 20 to 30% too narrow, by our tests."], "structure": {"cell": {"a": 5.88, "c": 10.892}, "sites": [["Mg", "2a", 0, 0, 0], ["In", "2b", 0, 0, 0.5], ["Al", "2c", 0, 0.5, 0.25], ["Se", "8g", 0.2483, 0.2485, 0.1409]], "relaxed_in": "r²SCAN+rVV10", "starting_structure": "a calculated one from the Alexandria database"}, "values": {"conductivity_W_per_m_K": 5.6, "conductivity_by_axis_W_per_m_K": {"a": 4.8, "b": 4.8, "c": 7.1}, "isotopically_pure_conductivity_W_per_m_K": 5.7, "conductivity_in_100_nm_grains_W_per_m_K": 2.9, "conductivity_by_axis_within_one_100_nm_grain_W_per_m_K": {"a": 2.5, "b": 2.5, "c": 3.6}, "frequency_below_which_heat_is_carried_in_100_nm_grains_cm-1": {"50%": 42, "90%": 92}, "percent_of_heat_by_the_lowest_three_branches_in_100_nm_grains": 81, "lattice_thermal_diffusivity_mm2_per_s": 3.9, "isochoric_heat_capacity_MJ_per_m3_K": 1.42, "heat_carriers": {"median_free_path_nm": 96, "median_speed_km_per_s": 2.0, "median_lifetime_ps": 41, "percent_of_heat_capacity_that_carries_half_the_heat": 1.1}, "frequency_below_which_heat_is_carried_cm-1": {"50%": 34, "90%": 66}, "percent_of_heat_by_frequency_cm-1": {"0 to 10": 4, "10 to 20": 18, "20 to 30": 20, "30 to 40": 22, "40 to 50": 17, "50 to 60": 7, "60 to 70": 2, "70 to 80": 1, "80 to 90": 2, "90 to 100": 2, "over 100": 3}, "percent_of_heat_by_branch": {"1": 36, "2": 31, "3": 23, "4": 1, "5": 1, "6": 2, "7 to 21": 7}, "modes_that_carry_the_most_heat": [{"branch": 3, "at": "q = (1/11, 0, 1/7)", "equivalent_wavevectors": 8, "frequency_cm-1": 27, "speed_km_per_s": 3.8, "lifetime_ps": 70, "percent_of_heat": 3.0}, {"branch": 3, "at": "q = (1/11, 0, 0)", "equivalent_wavevectors": 4, "frequency_cm-1": 17, "speed_km_per_s": 3.3, "lifetime_ps": 120, "percent_of_heat": 2.6}, {"branch": 2, "at": "q = (1/11, 0, 0)", "equivalent_wavevectors": 4, "frequency_cm-1": 13, "speed_km_per_s": 2.5, "lifetime_ps": 220, "percent_of_heat": 2.5}, {"branch": 2, "at": "q = (1/11, 0, 1/7)", "equivalent_wavevectors": 8, "frequency_cm-1": 17, "speed_km_per_s": 2.5, "lifetime_ps": 120, "percent_of_heat": 2.5}, {"branch": 1, "at": "q = (1/11, 0, 0)", "equivalent_wavevectors": 4, "frequency_cm-1": 10, "speed_km_per_s": 2.0, "lifetime_ps": 320, "percent_of_heat": 2.4}, {"branch": 1, "at": "q = (1/11, 1/11, 1/7)", "equivalent_wavevectors": 8, "frequency_cm-1": 14, "speed_km_per_s": 2.2, "lifetime_ps": 150, "percent_of_heat": 1.9}, {"branch": 1, "at": "q = (1/11, 0, 1/7)", "equivalent_wavevectors": 8, "frequency_cm-1": 10, "speed_km_per_s": 1.6, "lifetime_ps": 220, "percent_of_heat": 1.7}, {"branch": 3, "at": "q = (1/11, 1/11, 1/7)", "equivalent_wavevectors": 8, "frequency_cm-1": 35, "speed_km_per_s": 3.7, "lifetime_ps": 44, "percent_of_heat": 1.7}], "heat_capacity_weighted_anharmonic_linewidth_percent_of_frequency": 1.0, "cubic_forces_at_classical_thermal_displacements_percent_of_harmonic": 19, "four_phonon_percent_of_heat_carrying_phonons_scattering": 9, "tunnelling_percent_of_conductivity": 1}, "ground_state": {"method": "r²SCAN+rVV10", "program": "dft", "energy_above_hull_meV_per_atom": 4, "magnetic_order": "none"}, "notes_on_the_results": {"notes": ["The conductivity would be 11% higher without four-phonon scattering, and 1% lower in the relaxation-time approximation.", "Our own correction for the longest sound waves, which phono3py's mesh samples poorly, gives 10% of the conductivity.", "By the fitted force constants, the lowest optical mode at Γ is 72 cm⁻¹, with 73% of its kinetic energy on Se and 22% on In; and the lowest mode of the waves that double the cell, at q = (1/2, 1/2, 0), is 40 cm⁻¹, with 60% of its kinetic energy on Se and 30% on In. Under 40 cm⁻¹ the fit can be off by tens of cm⁻¹, and can hide a weak instability. A mode can be low because its atoms are heavy, so these shares needn't show which atom is held most loosely.", "A separate calculation of its harmonic spectrum, by frozen waves, found no imaginary mode at its own wavevectors."]}, "run_times": {"this_property": ["Drawing of randomly displaced supercells: 1 s on 4 vCPUs (Intel Xeon).", "r²SCAN+rVV10 single point, 154 runs: from 7 s (28 atoms, 9 k-points) to 18 s (28 atoms, 12 k-points) on 16 vCPUs, summing to 31 min.", "r²SCAN+rVV10 single point, 56 runs: from 14 s (21 atoms, 9 k-points) to 27 s (28 atoms, 2×2×2 k-mesh) on 4 vCPUs (AMD EPYC), summing to 18 min.", "r²SCAN DFPT permittivity and Born charges with their ground state (7 atoms, 75 k-points, further k-points of its own for the field's response): 21 s on 16 vCPUs (AMD EPYC).", "phono3py and FourPhonon, phonon Boltzmann transport with three-phonon scattering and randomly sampled four-phonon processes, after a fit of force constants to given forces (7 atoms, 1,694 three-phonon q-points): 4.3 min on 16 vCPUs (Intel Xeon).", "Together these used 11 vCPU-hours."]}}